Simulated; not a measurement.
{"conductor": "Al3Sc (L12)", "boundary": "Σ5 (310)[001] symmetric tilt boundary", "disorientation_deg": 36.9, "guest": "Si in place of Sc", "series": ["The resistance that guests add to the Σ5 (310)[001] symmetric tilt boundary of Al3Sc (L12)", "The resistance that Si adds to conductors' grain boundaries"], "method": "Landauer transmission at zero bias between two semi-infinite perfect crystals, from plane-wave PAW DFT in our DFT code, in r²SCAN, PBEsol and LAK (the meta-GGA of Lebeda, Aschebrock and Kümmel), all on one structure. The junction's potential comes from a slab of 156 atoms, with about 15 Å or more of each crystal, k-points that span 38 Å or more, a Gaussian smearing of 0.1 eV and no search for lower electronic states. Each crystal's potential comes from a bulk run of its own. The plane waves fade out smoothly around 330 eV in r²SCAN, 300 eV in PBEsol and 570 eV in LAK. The conductance per area, G, is averaged over the electrons' energies at 300 K, with the atoms at rest, and is summed over 606 inequivalent k-points in r²SCAN, which the program refined. With G₁ and G₂ the perfect crystals' ballistic conductances, the specific resistance is 1/G − (1/G₁ + 1/G₂)/2, a formula that takes the arriving electrons' directions to be randomised. 1 fΩ m² is 10⁻¹⁵ Ω m². Those sizes and methods are of the cell with 1.89 guests per nm². The clean boundary has the same cutoffs, in its own repeat.", "structure_found_by": "The clean boundary is flat, ordered and at 0 K. 14,203 trials on interatomic potentials, ranked by the learned potential PET-MAD, proposed its forms, at the crystal's own composition. r²SCAN relaxed the best in a periodic bicrystal, whose boundaries are about 15 Å apart, and this is the lowest that ended soundly, or the simplest that ties with it. It was then set between two perfect crystals at r²SCAN's lattice, which were held at the offset of that bicrystal's grains, and r²SCAN relaxed the 21 Å between them again, in a slab with about 7 Å or more of each. At 0.95 guests per nm², a learned potential proposed the guest's sites, r²SCAN relaxed 6 of them, and the lowest sound one was taken. Each denser cell starts from that site in a smaller repeat, with no new search, so it needn't be the lowest form at its coverage, and whether it would form wasn't calculated. Every cell was relaxed as a bicrystal with guests at one of its two boundaries, whose grains could part and slide, and then between perfect crystals as the clean one was. The guests are an ordered array, and not a random one. The dilute guest had no moment over 0.1 μB, so no cell has spin.", "tests": "On 15 ordered grain boundaries in 11 conductors, 25 Å of each crystal in the slab changed the resistance by at most 0.5%. Relaxing a region about 10 Å thicker around each of those boundaries changed its resistance by at most 2%. As a second code, SIESTA with TBtrans repeated 200 of our smaller ordered boundaries in PBEsol, on the same structures and by the same formula. Of those, 95 had a guest, and 183 were drawn at random. It gave no result on 2 more. Our DFT code's whole resistance differed from SIESTA's by a median 1.3%, and by at most 20%. In seven null tests, in which the guest was the host's own atom in a shaken supercell, the resistance came within 1.5% of the clean boundary's, and our margin for a real change is twice that. Without the refined run, what the guests add in the main method moved by a median 0.2% of the clean boundary's resistance, and by at most 3%, in 51 cells of 19 cases. A null test at copper's coherent twin was then 3.6% off, so without that run the margin is 7% at a boundary that reflects under a tenth.", "lab_check": "We found no usable measurement of what a known amount of an impurity adds to a boundary's resistance. On elemental metals' clean boundaries this method missed its lab check, as in earlier studies, since real polycrystals resisted up to several times as much.", "the_dilute_site": {"about": "In r²SCAN, PBEsol and RPBE, on r²SCAN's structures, scaled to each method's lattice, at a fixed length and at 0 K. A negative energy favours the boundary over the guest's lowest such site in the bulk. In 20 tests, twice the area moved such an energy by about 0.04 eV on average (3 to 6% of the mean size), and by 0.2 eV at most. The lab check above isn't of these energies.", "sort": "in place of Sc", "distance_from_the_boundary's_plane_A": 1.33, "segregation_energy_eV": {"r²SCAN": -1.41, "PBEsol": -1.33, "RPBE": -1.24}}, "by_coverage": [{"guests_per_nm2": 0.95, "guests'_spacing_along_their_rows_and_between_those_A": [8.2, 12.9], "doubts": ["Some of these results are doubtful; see the notes after them."], "results": {"r²SCAN": {"specific_resistance_fOhm_m2": 1.87, "conductance_per_fOhm_m2": 0.2775, "perfect_crystal's_ballistic_conductance_per_fOhm_m2": 0.578, "percent_of_channels_reflected": 52.0, "program's_estimate_of_the_k_sum's_error_in_the_conductance_percent": 0.8}, "PBEsol": {"specific_resistance_fOhm_m2": 1.84, "conductance_per_fOhm_m2": 0.281, "perfect_crystal's_ballistic_conductance_per_fOhm_m2": 0.581, "percent_of_channels_reflected": 51.7, "program's_estimate_of_the_k_sum's_error_in_the_conductance_percent": 0.7}, "LAK": {"specific_resistance_fOhm_m2": 1.91, "conductance_per_fOhm_m2": 0.2747, "perfect_crystal's_ballistic_conductance_per_fOhm_m2": 0.577, "percent_of_channels_reflected": 52.4, "program's_estimate_of_the_k_sum's_error_in_the_conductance_percent": 0.7}}, "clean_boundary's_specific_resistance_fOhm_m2": {"r²SCAN": 1.79, "PBEsol": 1.76, "LAK": 1.81}, "added_resistance_fOhm_m2": {"r²SCAN": 0.08, "PBEsol": 0.08, "LAK": 0.1}, "added_as_percent_of_the_clean": {"r²SCAN": 5, "PBEsol": 5, "LAK": 5}, "agreement": "All 3 methods with a value have it raise the resistance, by 5%.", "in_r²SCAN": {"guest's_neighbours_within_1.25_times_its_shortest_bonds_A": {"Al": [2.65, 2.65, 2.71, 2.71, 2.77, 2.77, 2.83, 2.83], "Sc": [2.68, 2.93]}, "widening_over_the_clean_boundary_A": 0.1, "grains'_slide_from_the_start_A": 0.06, "largest_change_in_a_distance_under_3.5_A_from_the_start_A": 0.05, "guest's_Bader_charge_e": "left out, as the program doubted its basins"}, "notes_on_the_results": {"doubts": ["In r²SCAN and PBEsol and LAK this cell or the clean one lacks the second, refined self-consistent run, so their difference is less sure."]}}, {"guests_per_nm2": 1.89, "guests'_spacing_along_their_rows_and_between_those_A": [4.1, 12.9], "doubts": ["Some of these results are doubtful; see the notes after them."], "results": {"r²SCAN": {"specific_resistance_fOhm_m2": 1.86, "conductance_per_fOhm_m2": 0.2784, "perfect_crystal's_ballistic_conductance_per_fOhm_m2": 0.578, "percent_of_channels_reflected": 51.8, "program's_estimate_of_the_k_sum's_error_in_the_conductance_percent": 0.7}, "PBEsol": {"specific_resistance_fOhm_m2": 1.81, "conductance_per_fOhm_m2": 0.283, "perfect_crystal's_ballistic_conductance_per_fOhm_m2": 0.581, "percent_of_channels_reflected": 51.3, "program's_estimate_of_the_k_sum's_error_in_the_conductance_percent": 0.7}, "LAK": {"specific_resistance_fOhm_m2": 1.9, "conductance_per_fOhm_m2": 0.2752, "perfect_crystal's_ballistic_conductance_per_fOhm_m2": 0.577, "percent_of_channels_reflected": 52.3, "program's_estimate_of_the_k_sum's_error_in_the_conductance_percent": 0.7}}, "clean_boundary's_specific_resistance_fOhm_m2": {"r²SCAN": 1.79, "PBEsol": 1.76, "LAK": 1.81}, "added_resistance_fOhm_m2": {"r²SCAN": 0.07, "PBEsol": 0.05, "LAK": 0.09}, "added_as_percent_of_the_clean": {"r²SCAN": 4, "PBEsol": 3, "LAK": 5}, "agreement": "The change is within our margin of 3% in some of the methods.", "in_r²SCAN": {"guest's_neighbours_within_1.25_times_its_shortest_bonds_A": {"Al": [2.48, 2.67, 2.76, 2.77, 2.78, 2.79, 2.81], "Sc": [2.69, 2.85]}, "widening_over_the_clean_boundary_A": 0.17, "grains'_slide_from_the_start_A": 0.17, "largest_change_in_a_distance_under_3.5_A_from_the_start_A": 1.19, "guest's_Bader_charge_e": "left out, as the program doubted its basins"}, "notes_on_the_results": {"doubts": ["From its start at the searched site the grains slid by 0.2 Å, and neighbours' distances changed by up to 1.2 Å. So the boundary has changed its form, and the added resistance includes that.", "In r²SCAN and PBEsol and LAK this cell or the clean one lacks the second, refined self-consistent run, so their difference is less sure."]}}], "the_boundary": {"about": "In r²SCAN, for the clean boundary in the periodic bicrystal. A bond joins unlike atoms within 3.61 Å. An atom is disturbed if its neighbours lie, as a root mean square, over a tenth of the shortest bond from their places in either grain.", "lattice_constants_A": [4.087, 4.087, 4.087], "energy_J_m2": 0.948, "excess_volume_A3_per_A2": 0.36, "repeat's_area_A2": 52.8, "the_boundary's_plane_is": "no mirror or glide plane", "disturbed_atoms_per_nm2": 36.0, "net_bonds_missing_per_nm2": 7.6, "shortest_distances_A": {"bicrystal": {"Al–Al": 2.54, "Al–Sc": 2.85, "Sc–Sc": 3.39}, "bulk": {"Al–Al": 2.89, "Al–Sc": 2.89, "Sc–Sc": 4.09}}}, "structure_at_1.89_guests_per_nm2": {"guest's_place_among_the_atoms_between_counted_from_0": 28, "repeat_in_the_plane_A": [[4.0866, 0.0, 0.0], [0.0, 12.923, 0.0]], "lower_crystal": {"fills_the_heights_below_A": 4.186, "vectors_A": [[4.0866, 0.0, 0.0], [0.0, 12.923, 0.0], [0.0, -3.8769, 1.2923]], "atoms_A": [["Sc", 3.078, 3.506, 4.509], ["Al", 5.121, 1.568, 5.155], ["Al", 5.121, 4.152, 6.447], ["Al", 3.078, 2.214, 7.093]]}, "atoms_between_A": [["Al", 3.078, 9.968, 4.505], ["Sc", 3.077, 3.511, 4.525], ["Al", 1.035, 8.021, 5.158], ["Al", 1.034, 1.576, 5.164], ["Al", 3.077, 6.085, 5.817], ["Sc", 3.078, 12.569, 5.796], ["Al", 1.034, 4.159, 6.476], ["Al", 1.036, 10.618, 6.427], ["Al", 3.077, 2.226, 7.118], ["Sc", 3.079, 8.664, 7.097], ["Al", 1.035, 0.297, 7.734], ["Al", 1.033, 6.72, 7.767], ["Al", 3.081, 11.285, 8.336], ["Sc", 3.078, 4.782, 8.432], ["Al", 1.04, 9.311, 8.979], ["Al", 1.036, 2.873, 9.119], ["Sc", 3.078, 0.935, 9.688], ["Al", 3.08, 7.336, 9.725], ["Al", 1.038, 11.936, 10.279], ["Al", 1.035, 5.461, 10.442], ["Sc", 3.088, 9.988, 10.813], ["Al", 3.08, 3.484, 11.085], ["Al", 1.018, 8.051, 11.584], ["Al", 1.037, 1.503, 11.744], ["Al", 3.086, 12.533, 12.305], ["Sc", 3.081, 6.158, 12.594], ["Al", 1.101, 10.638, 12.724], ["Al", 1.039, 4.006, 12.768], ["Si", 3.076, 8.925, 13.286], ["Sc", 3.083, 2.171, 13.894], ["Al", 1.031, 12.899, 14.216], ["Al", 1.041, 7.403, 14.365], ["Al", 0.092, 10.228, 15.081], ["Al", 1.051, 4.539, 15.26], ["Al", 3.084, 6.375, 15.9], ["Al", 3.104, 12.709, 16.041], ["Sc", 1.062, 1.796, 16.578], ["Al", 1.053, 8.413, 16.772], ["Al", 3.098, 3.779, 17.083], ["Al", 3.06, 10.279, 17.411], ["Al", 1.056, 12.149, 17.922], ["Sc", 1.05, 5.732, 17.919], ["Al", 3.11, 1.194, 18.545], ["Al", 3.109, 7.674, 18.581], ["Al", 1.059, 3.136, 19.153], ["Sc", 1.066, 9.605, 19.343], ["Al", 3.103, 5.069, 19.84], ["Al", 3.112, 11.571, 19.91], ["Sc", 1.068, 0.582, 20.523], ["Al", 1.061, 7.007, 20.536], ["Al", 3.108, 2.504, 21.143], ["Al", 3.106, 8.959, 21.213], ["Sc", 1.065, 4.427, 21.791], ["Al", 1.067, 10.926, 21.859], ["Al", 3.11, 12.857, 22.482], ["Al", 3.109, 6.363, 22.457], ["Al", 1.067, 1.864, 23.11], ["Sc", 1.065, 8.318, 23.126], ["Al", 3.109, 3.796, 23.755], ["Al", 3.109, 10.263, 23.785], ["Al", 1.067, 5.722, 24.404], ["Sc", 1.066, 12.204, 24.428], ["Al", 3.109, 7.66, 25.06], ["Al", 3.11, 1.215, 25.059]], "upper_crystal": {"fills_the_heights_above_A": 25.39, "vectors_A": [[-4.0866, 0.0, 0.0], [0.0, -12.923, 0.0], [0.0, 3.8769, 1.2923]], "atoms_A": [["Sc", 1.066, 9.606, 19.251], ["Al", -0.977, 11.545, 19.898], ["Al", -0.977, 8.96, 21.19], ["Al", 1.066, 10.899, 21.836]]}}, "run_times": ["r²SCAN relaxation between two leads, in our DFT code (108 atoms): 12 s on one H200.", "r²SCAN relaxation of a bicrystal and its third vector, in our DFT code, 4 runs (88 to 176 atoms): 22 to 266 s each on 32 vCPUs (AMD EPYC, AMD EPYC 9755).", "r²SCAN relaxation between two leads, in our DFT code, 2 runs (108 to 216 atoms): 136 to 382 s each on 32 vCPUs (AMD EPYC 9755).", "r²SCAN transmission in our DFT code (312 atoms): 255 s on one H100.", "PBEsol transmission in our DFT code (312 atoms): 211 s on one H100.", "LAK transmission in our DFT code, 2 runs (156 to 312 atoms): 126 to 462 s each on one H100.", "r²SCAN transmission in our DFT code, 2 runs (156 atoms): 1,113 to 1,778 s each on 32 vCPUs (AMD EPYC 9755, Intel Xeon).", "PBEsol transmission in our DFT code, 2 runs (156 atoms): 1,074 to 1,635 s each on 32 vCPUs (AMD EPYC 9755).", "LAK transmission in our DFT code (156 atoms): 6,546 s on 32 vCPUs (Intel Xeon)."]}